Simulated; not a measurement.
{"formula": "AuH3SBr3", "space_group": "Pc", "property": "orbital make-up of the electronic states", "method": {"name": "r²SCAN+rVV10, with Löwdin's projections of the states", "program": "our DFT code", "known_error": "In our tests on 61 crystals, our DFT code and VASP agreed within 0.05 eV on a centre and 1 point on a share nine times in ten, but another choice of orbitals often changes a share by 10 to 60% of itself, and typically moves a centre by 0.1 eV, or by 0.3 for an early metal's d and 0.7 for a metal's p."}, "notes": ["Our DFT code projects the states on free atoms' orbitals, made orthogonal by Löwdin's method, and our own script averages over energy, so counts and shares are approximate.", "A shell's centre is the mean energy of the middle 80% of its filled states, over all its element's atoms, and its marks are the means around their 10% and 90% points. Its count includes its share of the bonds, so a formally empty shell has one too.", "Energies are from the Fermi level, and states are counted down to −12 eV, or −17 for S 3p and Br 4p. A shell may have gaps between its marks, so its centre is a mean and needn't be a level. Weight in a distant band can pull a mark far out, and the centre too.", "Densities of states are of both spins, and are converged to about 5%, except beside narrow peaks and in dips. Those at the Fermi level are averaged over about 0.1 eV, so beside a steep edge they take in its tail.", "The rest of the states lies in shells that aren't named, such as most elements' outer s, or in no orbital, as between the atoms. Most metals' empty p shells aren't projected on, so their neighbours' counts and shares take in part of that weight.", "These states are calculated without spin–orbit coupling, which would split Au 5d and Br 4p."], "caution": "The crystal's structure or ground state is in some doubt; see the notes after the results.", "values": {"filled_shells": {"Au 5d": {"electrons_per_atom": 9.4, "centre_eV": -3.88, "lower_mark_eV": -5.7, "upper_mark_eV": -1.8}, "H 1s": {"electrons_per_atom": 0.6, "centre_eV": -7.58, "lower_mark_eV": -7.8, "upper_mark_eV": -5.5}, "S 3p": {"electrons_per_atom": 4.0, "centre_eV": -6.6, "lower_mark_eV": null, "upper_mark_eV": -3.8}, "Br 4p": {"electrons_per_atom": 5.4, "centre_eV": -2.74, "lower_mark_eV": -5.5, "upper_mark_eV": -1.5}}, "states_at_the_fermi_level_per_eV_per_atom": 0.064, "mean_states_per_eV_per_atom_in_ranges_from_the_fermi_level": {"−1.5 to 0 eV": 0.19, "−0.3 to 0 eV": 0.064, "0 to 0.3 eV": 0.067, "0 to 1.5 eV": 0.083}, "shares_at_the_fermi_level_percent": {"Br 4p": 60, "Au 5d": 32, "the rest": 8}, "states_at_the_fermi_level_per_eV_per_atom_of_its_element": {"Au 5d": 0.16, "H 1s": 0.0, "S 3p": 0.001, "Br 4p": 0.1}}, "structure": {"cell": {"a": 5.255, "b": 7.707, "c": 8.046, "beta": 94.18}, "sites": [["Au", "2a", 0, 0.2499, 0], ["H", "2a", 0.3132, 0.1522, 0.4209], ["H", "2a", 0.3256, 0.3573, 0.5784], ["H", "2a", 0.5833, 0.162, 0.6117], ["S", "2a", 0.4967, 0.2681, 0.4844], ["Br", "2a", 0.0251, 0.492, 0.2016], ["Br", "2a", 0.4998, 0.2448, 0.9981], ["Br", "2a", 0.9736, -0.0076, 0.2989]], "relaxed_in": "r²SCAN+rVV10", "starting_structure": "a calculated one from the Alexandria database"}, "ground_state": {"method": "r²SCAN+rVV10", "program": "our DFT code", "energy_above_hull_meV_per_atom": 0, "magnetic_order": "none"}, "notes_on_the_results": {"notes": ["Part of S 3p lies far down, among the s bands, which pull its lower mark down to −7.8 eV, so that isn't given as a value.", "Within 1.5 eV of the Fermi level the density of states, per eV and atom and averaged over about 0.1 eV, is highest (1.21) at the lower end of that range. Within 1.5 eV of the Fermi level it is lowest (0.000) at the upper end of that range.", "The remaining notes are on the crystal's structure and ground state.", "The crystal's relaxation moved far from the starting structure."]}, "run_times": {"this_property": ["Our DFT code, r²SCAN+rVV10 single point with density of states (16 atoms, 175 k-points, 936-point k-mesh for the density of states): 2.0 min on 16 vCPUs (Intel Xeon)."]}}